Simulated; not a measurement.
{"property": "core-level binding energies and their shifts (XPS)", "surface": "bare Mo(110)", "species": "COS (carbonyl sulfide), adsorbed whole. Its C is bonded to 2 Mo of the surface; its S is bonded to 2 Mo of the surface; its O is bonded to 2 Mo of the surface.", "structure_from": "r²SCAN+rVV10 in our DFT code relaxed it, after a search with a learned potential. It's the lowest structure found in which the adsorbate stays whole, but the search also met a lower product of a reaction. In that functional it lies at -3.07 eV from the clean slab and the free adsorbate.", "series": ["Core levels after adsorption of COS on the close-packed faces of bare metals, changing the metal", "Core levels after adsorption of COS on the metals, nitrides and oxides that meet in selective deposition, changing the surface"], "slab": "The slab was cut from the bulk crystal, with 4 atomic layers. The lowest 2 are held at the bulk's places. Here its cell has 64 Mo, O, C and S in all, on 1.12 nm², which makes 0.89 of the added species per nm².", "definition": "A binding energy is the energy that takes one electron out of that atom's core shell, with the other electrons relaxed and the nuclei held, as in the main line of an X-ray photoelectron spectrum (XPS). It counts from the Fermi level. For a shift from a gas, the clean face's work function is added. A shift is this line less the other, so that a positive one is a higher binding energy. Its initial-state part is the change in the depth of the shell's Kohn–Sham level without a hole, and its final-state part is the rest, which is negative where the hole is better screened. Satellites, multiplets and vibrations are left out.", "method": "Plane-wave PAW DFT in VASP 6.6.1, in r²SCAN, RPBE and PBEsol, all on that one structure, with a cutoff of 450 eV, real-space projectors, Gaussian smearing of 0.15 eV, a Γ-centred 3×3 mesh, and the Coulomb kernel cut off across the vacuum. The PAW files are Mo_sv, O, C and S_GW. Each energy is the difference of two self-consistent total energies, with and without the hole (ΔSCF). The hole is spherical and has no spin, and the rest of the core is frozen. The runs have no spin. The electron goes to the Fermi level. Our own classical correction, for a charge and its mirror image with the calculated dipole, takes out the repulsion of the hole's periodic images. Charges are Bader's, from critic2, and count the hole's own. They're only a rough guide to a shift, since a hole makes its atom's basin swell, and the border between two atoms of one element moves easily. So a species' gain of Bader electrons overstates what the hole draws from the slab, most of all where its atom is bonded to the surface. A bond here is a distance within about 0.4 Å of the sum of two covalent radii.", "scale": "The calculation gives only differences, so each functional is made to match one measured line of each element, which no shift depends on: S 2p3/2 at 170.2 eV in H2S gas (as given by Jolly, 1980); O 1s at 539.9 eV in H2O gas (as given by Ozaki et al., 2016); C 1s at 290.84 eV in CH4 gas (as given by Wang and Chong, 2025); Mo 3d5/2 at 227.9 eV from the Fermi level in molybdenum (as given by the X-Ray Data Booklet).", "known_errors": "Our lab check was on faces of metals, clean and with atoms or small molecules. r²SCAN missed 19 measured shifts of the substrate's own top atoms by 0.07 eV on average, or 20% of their mean size (RPBE by 0.06 eV and PBEsol by 0.06 eV), and by 0.1 at most, and had the right sign in 15 of the 15 of 0.2 eV or more. It missed 34 binding energies by 0.20 eV on average, or 0.05% (RPBE by 0.26 eV and PBEsol by 0.27 eV), and by 0.7 at most. In a change of those from one species or surface to another it missed by 0.29 eV, or 23% of the changes' mean size. That met our own marks. It had no case like this one, with such a species on this sort of substrate, so these values' errors may be larger. On the molecules by which we chose the PAW files, r²SCAN's shifts differed on average from those of all-electron PySCF, whose whole core relaxes, by 0.29 eV for S (6%; 6 molecules; 0.05 eV in the final-state part alone), 0.03 eV for O (2%; 8 molecules; 0.05 eV in the final-state part alone), 0.05 eV for C (1%; 10 molecules; 0.03 eV in the final-state part alone) and 0.17 eV for Mo (3%; 4 molecules; 0.04 eV in the final-state part alone). In tests on Al, Cu or Ru, a line moved by 0.02 eV on average and 0.07 at most with the holes twice as far apart, at the same coverage (6 holes, in PBEsol); by 0.01 eV on average and 0.02 at most with a finer k-mesh (6 holes, in PBEsol); by 0.04 eV on average and 0.14 at most with a cutoff of 600 eV and exact projectors (6 holes, in r²SCAN). At the top of a tall species the holes' distance moved one by 0.11 eV. No thicker slab of a metal was tested. No shift of a surface species from a free molecule was checked against measurements, and such a one also has the error of the face's vacuum level. The lines are for this coverage, and include the field of the species in the other cells. In three PBEsol tests outside metals, a quarter of the coverage moved a line by 0.14 to 0.37 eV, or 14 to 27% of the species' change to the vacuum level. A line also depends on its structure: bonds 0.02 Å shorter moved one molecule's Hf 4f by 0.22 eV.", "doubts_on_the_structure": ["It counts as whole, but has 1 S–C bond stretched by over 18%, and so has gone part of the way to a reaction."], "substrate": {"about": "Its own lines are of a hole in a supercell of 64 atoms of the bulk crystal, at the slab's calculated lattice. The scales' crystals have lattices of their own, so even a pure metal's line can differ a little from the one that sets its scale.", "binding_energy_eV": {"Mo 3d5/2": {"r²SCAN": 227.9, "RPBE": 227.9, "PBEsol": 227.9}}, "clean_face's_work_function_eV": {"r²SCAN": 4.63, "RPBE": 4.45, "PBEsol": 4.74}, "work_function_with_the_species_in_r²SCAN_eV": 4.77}, "lines": [{"line": "S 2p3/2", "atom": "S1", "which_is": "S in COS, bonded to C, and to 2 Mo of the surface", "atoms_like_it_with_itself": 1, "bond_lengths_ang": {"C": [1.86], "surface Mo": [2.43, 2.5]}, "height_over_the_clean_face's_outermost_heavy_atom_ang": 2.1, "binding_energy_eV": {"r²SCAN": 161.9, "RPBE": 161.99, "PBEsol": 162.08}, "shifts": [{"from": "free COS's S bonded to C", "eV": {"r²SCAN": -4.15, "RPBE": -4.14, "PBEsol": -3.89}, "initial-state_part_in_r²SCAN_eV": -0.05, "final-state_part_in_r²SCAN_eV": -4.1}], "in_r²SCAN": {"bader_charge_without_and_with_the_hole_e": [-0.45, -0.39], "species'_gain_of_bader_electrons_with_the_hole": 0.82, "correction_for_the_hole's_images_already_included_eV": 0.0}}, {"line": "O 1s", "atom": "O2", "which_is": "O in COS, bonded to C, and to 2 Mo of the surface", "atoms_like_it_with_itself": 1, "bond_lengths_ang": {"C": [1.35], "surface Mo": [2.13, 2.28]}, "height_over_the_clean_face's_outermost_heavy_atom_ang": 1.8, "binding_energy_eV": {"r²SCAN": 531.19, "RPBE": 531.23, "PBEsol": 531.42}, "shifts": [{"from": "free COS's O bonded to C", "eV": {"r²SCAN": -4.6, "RPBE": -4.6, "PBEsol": -4.26}, "initial-state_part_in_r²SCAN_eV": -0.59, "final-state_part_in_r²SCAN_eV": -4.01}], "in_r²SCAN": {"bader_charge_without_and_with_the_hole_e": [-1.15, -0.76], "species'_gain_of_bader_electrons_with_the_hole": 0.77, "correction_for_the_hole's_images_already_included_eV": 0.0}}, {"line": "C 1s", "atom": "C3", "which_is": "C in COS, bonded to O and S, and to 2 Mo of the surface", "atoms_like_it_with_itself": 1, "bond_lengths_ang": {"O": [1.35], "S": [1.86], "surface Mo": [2.11, 2.18]}, "height_over_the_clean_face's_outermost_heavy_atom_ang": 1.5, "binding_energy_eV": {"r²SCAN": 284.83, "RPBE": 284.86, "PBEsol": 285.05}, "shifts": [{"from": "free COS's C bonded to O and S", "eV": {"r²SCAN": -5.93, "RPBE": -5.73, "PBEsol": -5.44}, "initial-state_part_in_r²SCAN_eV": -1.34, "final-state_part_in_r²SCAN_eV": -4.59}], "in_r²SCAN": {"bader_charge_without_and_with_the_hole_e": [0.1, -0.52], "species'_gain_of_bader_electrons_with_the_hole": 1.0, "correction_for_the_hole's_images_already_included_eV": 0.0}}, {"line": "Mo 3d5/2", "atom": "Mo4", "which_is": "surface Mo bonded to 10 Mo, and to C, O and S of the species", "atoms_like_it_with_itself": 1, "bond_lengths_ang": {"Mo": "2.70 to 3.16", "species C": [2.18], "species O": [2.28], "species S": [2.5]}, "height_over_the_clean_face's_outermost_heavy_atom_ang": 0.1, "binding_energy_eV": {"r²SCAN": 227.87, "RPBE": 227.86, "PBEsol": 227.86}, "shifts": [{"from": "the substrate's own line", "eV": {"r²SCAN": -0.03, "RPBE": -0.04, "PBEsol": -0.03}, "initial-state_part_in_r²SCAN_eV": 0.03, "final-state_part_in_r²SCAN_eV": -0.06}], "in_r²SCAN": {"bader_charge_without_and_with_the_hole_e": [0.4, -0.05], "correction_for_the_hole's_images_already_included_eV": 0.0}}, {"line": "Mo 3d5/2", "atom": "Mo5", "which_is": "surface Mo bonded to 10 Mo, and to O of the species", "atoms_like_it_with_itself": 1, "bond_lengths_ang": {"Mo": "2.61 to 3.22", "species O": [2.13]}, "height_over_the_clean_face's_outermost_heavy_atom_ang": 0.1, "binding_energy_eV": {"r²SCAN": 227.88, "RPBE": 227.85, "PBEsol": 227.86}, "shifts": [{"from": "the substrate's own line", "eV": {"r²SCAN": -0.02, "RPBE": -0.04, "PBEsol": -0.04}, "initial-state_part_in_r²SCAN_eV": 0.12, "final-state_part_in_r²SCAN_eV": -0.14}], "in_r²SCAN": {"bader_charge_without_and_with_the_hole_e": [0.3, -0.13], "correction_for_the_hole's_images_already_included_eV": 0.0}}, {"line": "Mo 3d5/2", "atom": "Mo6", "which_is": "surface Mo bonded to 10 Mo, and to C of the species", "atoms_like_it_with_itself": 1, "bond_lengths_ang": {"Mo": "2.67 to 3.15", "species C": [2.11]}, "height_over_the_clean_face's_outermost_heavy_atom_ang": 0.1, "binding_energy_eV": {"r²SCAN": 227.74, "RPBE": 227.72, "PBEsol": 227.72}, "shifts": [{"from": "the substrate's own line", "eV": {"r²SCAN": -0.15, "RPBE": -0.17, "PBEsol": -0.18}, "initial-state_part_in_r²SCAN_eV": -0.07, "final-state_part_in_r²SCAN_eV": -0.08}], "in_r²SCAN": {"bader_charge_without_and_with_the_hole_e": [0.26, -0.19], "correction_for_the_hole's_images_already_included_eV": 0.0}}, {"line": "Mo 3d5/2", "atom": "Mo7", "which_is": "surface Mo bonded to 10 Mo, and to S of the species", "atoms_like_it_with_itself": 1, "bond_lengths_ang": {"Mo": "2.57 to 3.19", "species S": [2.43]}, "height_over_the_clean_face's_outermost_heavy_atom_ang": 0.0, "binding_energy_eV": {"r²SCAN": 227.64, "RPBE": 227.63, "PBEsol": 227.62}, "shifts": [{"from": "the substrate's own line", "eV": {"r²SCAN": -0.26, "RPBE": -0.27, "PBEsol": -0.27}, "initial-state_part_in_r²SCAN_eV": -0.13, "final-state_part_in_r²SCAN_eV": -0.13}], "in_r²SCAN": {"bader_charge_without_and_with_the_hole_e": [0.21, -0.24], "correction_for_the_hole's_images_already_included_eV": 0.0}}], "agreement_of_the_functionals": {"shifts_whose_sign_they_agree_on": 5, "shifts_whose_sign_they_disagree_on": 0, "other_shifts_within_0.1_eV_of_zero_in_one_or_more": 2, "their_mean_span": "0.17 eV, or 8% of the shifts' mean size"}, "clean_face's_top_atoms'_binding_energies_in_r²SCAN_eV": ["Mo bonded to 10 Mo, 0.0 Å deep: 227.71", "Mo bonded to 14 Mo, 2.1 Å deep: 228.03"], "structure": {"about": "In Å, with z along the outward normal. The atoms with lines are numbered, and the rest of the species and the slab's nearest atoms follow.", "cell_ang": [[10.891, 0.0, 0.0], [-3.63, 10.268, 0.0], [0.0, 0.0, 19.0]], "atoms": ["S1 0.00 0.00 0.00", "O2 -2.04 1.68 -0.27", "C3 -0.72 1.64 -0.50", "Mo4 -1.53 0.24 -1.96", "Mo5 -2.54 2.86 -1.97", "Mo6 0.29 2.77 -1.98", "Mo7 1.34 0.17 -2.02", "Mo 3.92 0.22 -2.05", "Mo -3.32 5.35 -2.05", "Mo -5.16 2.79 -2.07", "Mo 2.13 -2.38 -2.06", "Mo -0.61 1.51 -4.16", "Mo 0.29 -1.05 -4.17", "Mo 2.12 1.53 -4.20", "Mo -3.32 1.52 -4.17", "Mo -0.61 -2.30 -2.04", "Mo -1.51 4.08 -4.18", "Mo 3.01 2.80 -2.07", "Mo -0.61 5.34 -2.05", "Mo -4.27 0.21 -2.09", "Mo -2.43 -1.06 -4.21", "Mo 1.23 4.11 -4.23", "Mo 3.02 -1.06 -4.20", "Mo -4.24 4.09 -4.20", "Mo 2.10 5.34 -2.07", "Mo -3.34 -2.35 -2.07"]}, "run_times": ["the ground state of a slab in VASP, in PBEsol and then RPBE and then r²SCAN (67 atoms): 2,192 s on 16 vCPUs (Intel Xeon).", "a core hole of a slab in VASP, in PBEsol and then RPBE and then r²SCAN, 7 runs (67 atoms): 1,725 to 2,978 s each on 16 vCPUs (AMD EPYC, Intel Xeon)."]}